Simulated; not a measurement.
{"material": "amorphous Sn₃₈In₃₆Hf₂₆ oxide", "family": "amorphous oxide semiconductors", "design": {"base": "In", "second": "Hf", "second_percent": 26, "third": "Sn", "third_percent": 38, "fourth": null, "fourth_percent": 0}, "nominal_atomic_percent": {"Hf": 9.22, "In": 12.77, "O": 64.54, "Sn": 13.48}, "method": "One cell of this glass, which learned potentials quenched from the melt and DFT then relaxed. One cell's values scatter about the glass's. Springs kept the hot anions from pairing. So fast a quench leaves more disorder than a real glass has, and the composition may really crystallise or unmix. VASP then calculated the cells in r²SCAN+rVV10 at one k-point, without spin. A cell counts as relaxed if no force is over 0.15 eV/Å. A learned potential proposes how the ions follow a strain or a field, and directions in which it slides are pinned. That can leave one cell's modulus a fifth too high. The moduli are Voigt's averages, an upper bound. Neighbours are counted within 1.32 times the cation's usual distance to its three nearest anions, and their means are over the cations. The mean bond length averages each kind of bond's median. The formation energy is from the elements' crystals and molecules, whose runs had their own cutoff and k-meshes, with no correction. The electrons' responses are plain r²SCAN's. The spectrum is of independent electrons on a finer mesh, with the empty bands raised by HSE06's shift. Tauc's line is fitted where α is 30,000 to 200,000 per cm, and no gap is given where it ends well below the cells' lowest transitions. The index is at 633 nm, from ε∞ in a finite field, with that spectrum's dispersion.", "check_against_measurements": {"summary": "Against measurements on dense films and bulk glasses of oxides and oxynitrides, this method's mean error, and its root-mean-square error in a change, were: density 1% low and 5% (45 cases); Young's modulus 18% low and 21% (29 cases); index 1% high and 3% (34 cases); dielectric constant κ 3% low and 37% (76 cases); Tauc gap 13% low and 23% (31 cases, and 1 with no value). Over amorphous materials of all sorts, they were 1% high and 2% for 50 bond lengths, and 1% high and 13% for 53 coordination numbers. No formation energy or thermal conductivity was compared.", "properties": {"density": {"bar": "met", "least_change_taken_as_resolved": "12%"}, "Young's modulus": {"bar": "missed, with an error in a change of 21% (23% among films), against a bar of 11% and 64% for predicting no change", "least_change_taken_as_resolved": "26%"}, "refractive index": {"bar": "missed, with an error in a change of 4.1% among films, against a bar of 3.5% and 19% for predicting no change", "least_change_taken_as_resolved": "7%"}, "dielectric constant κ": {"bar": "missed, with an error in a change of 37% (45% among films), against a bar of 15% and 90% for predicting no change", "least_change_taken_as_resolved": "57%"}, "mean bond length": {"bar": "missed, with an error in a change of 2.7% among films, against a bar of 2% and 22% for predicting no change", "least_change_taken_as_resolved": "4%"}, "mean coordination number": {"bar": "missed, with an error in a change of 13% (15% among films), against a bar of 10% and 69% for predicting no change", "least_change_taken_as_resolved": "17%"}}}, "atoms_in_the_cell": {"Hf": 9, "In": 12, "O": 62, "Sn": 13}, "density_g_per_cm3": 7.367, "youngs_modulus_gpa": 95.749, "mean_coordination": 5.824, "mean_bond_length_angstrom": 2.108, "formation_energy_ev_per_atom": -2.278, "bulk_modulus_gpa": 95.982, "shear_modulus_gpa": 35.895, "failures": [], "structure_from_the_learned_potential": {"cubic_cell_side_angstrom": 10.772, "positions_angstrom": {"Hf": [[10.53, 5.406, 10.443], [0.399, 8.618, 8.593], [8.954, 6.576, 7.75], [6.51, 4.932, 5.677], [0.323, 0.764, 10.002], [5.27, 2.313, 8.89], [6.139, 3.611, 0.94], [8.618, 9.409, 1.488], [2.477, 3.708, 10.105]], "In": [[0.874, 4.193, 2.79], [3.603, 6.26, 0.946], [5.192, 9.525, 0.077], [9.193, 9.811, 6.088], [8.969, 2.795, 5.09], [0.086, 7.325, 4.881], [5.966, 7.939, 7.408], [10.659, 0.09, 3.399], [5.944, 0.321, 6.092], [5.906, 7.805, 2.944], [8.672, 5.651, 2.607], [3.522, 6.548, 4.916]], "O": [[1.87, 10.27, 3.158], [0.231, 1.025, 1.337], [9.087, 4.906, 9.022], [9.157, 10.636, 10.669], [6.882, 3.245, 9.892], [10.246, 8.112, 6.751], [5.357, 7.466, 0.789], [7.139, 5.295, 1.105], [7.927, 3.632, 6.675], [3.958, 8.191, 3.304], [6.45, 9.896, 2.082], [2.438, 0.027, 5.929], [5.676, 3.99, 7.616], [3.418, 10.14, 1.071], [4.602, 9.223, 6.161], [3.584, 5.504, 9.74], [10.062, 10.592, 8.164], [10.253, 0.742, 5.403], [8.976, 8.316, 8.829], [9.676, 9.043, 4.276], [5.108, 0.812, 10.451], [9.795, 4.219, 1.353], [2.568, 2.555, 2.458], [2.582, 5.033, 3.756], [2.049, 8.002, 5.001], [1.5, 4.767, 0.767], [7.884, 4.482, 4.188], [10.253, 2.661, 7.306], [4.947, 0.207, 4.224], [8.675, 0.371, 2.574], [6.923, 6.625, 8.84], [10.51, 9.112, 1.9], [10.218, 5.589, 6.328], [2.423, 5.515, 6.712], [2.076, 1.787, 10.567], [7.321, 9.683, 7.053], [5.126, 2.114, 2.302], [5.095, 3.585, 4.992], [9.691, 2.339, 10.123], [7.249, 9.04, 10.543], [4.828, 9.089, 8.832], [4.391, 3.095, 10.702], [0.985, 9.648, 10.304], [2.187, 8.561, 7.887], [9.258, 6.789, 0.397], [10.563, 5.917, 3.41], [4.672, 0.886, 7.574], [1.73, 0.622, 8.336], [3.365, 3.161, 8.338], [7.541, 6.69, 6.343], [7.431, 1.194, 4.882], [7.369, 1.247, 8.364], [5.593, 6.196, 4.216], [4.644, 4.741, 1.903], [7.832, 7.621, 2.3], [1.945, 7.33, 1.042], [4.883, 6.341, 6.625], [7.49, 2.452, 1.917], [0.223, 6.725, 9.01], [10.256, 2.588, 3.413], [0.913, 4.207, 8.997], [1.564, 2.981, 5.748]], "Sn": [[0.81, 4.358, 6.993], [3.385, 10.074, 7.704], [3.997, 5.048, 7.84], [3.605, 1.374, 1.06], [3.286, 9.657, 4.495], [6.594, 0.862, 3.062], [8.163, 10.188, 8.985], [9.416, 2.221, 1.47], [3.957, 3.603, 3.446], [7.277, 6.942, 10.737], [1.657, 9.182, 1.412], [8.515, 3.006, 8.546], [0.997, 1.301, 6.612]]}}, "structure_relaxed_by_dft": {"cubic_cell_side_angstrom": 10.755, "positions_angstrom": {"Hf": [[10.567, 5.502, 10.486], [0.391, 8.641, 8.542], [8.952, 6.55, 7.726], [6.486, 4.909, 5.697], [0.307, 0.778, 9.968], [5.27, 2.293, 8.881], [6.125, 3.612, 0.955], [8.601, 9.332, 1.467], [2.484, 3.713, 10.13]], "In": [[0.888, 4.17, 2.837], [3.565, 6.252, 1.012], [5.182, 9.484, 0.077], [9.162, 9.814, 6.068], [8.947, 2.778, 5.071], [0.085, 7.329, 4.86], [5.983, 7.939, 7.368], [10.636, 0.094, 3.382], [5.91, 0.352, 6.046], [5.883, 7.749, 2.939], [8.647, 5.641, 2.636], [3.496, 6.525, 4.951]], "O": [[1.87, 10.25, 3.125], [0.227, 1.025, 1.326], [9.085, 4.94, 9.087], [9.148, 10.583, 10.636], [6.858, 3.268, 9.878], [10.23, 8.111, 6.716], [5.353, 7.42, 0.786], [7.142, 5.292, 1.105], [7.983, 3.661, 6.692], [3.921, 8.15, 3.228], [6.432, 9.852, 2.044], [2.441, 0.036, 5.888], [5.679, 3.969, 7.587], [3.393, 10.111, 1.027], [4.589, 9.194, 6.115], [3.607, 5.503, 9.77], [10.033, 10.587, 8.14], [10.223, 0.788, 5.398], [8.917, 8.315, 8.757], [9.682, 9.062, 4.265], [5.1, 0.795, 10.424], [9.791, 4.255, 1.335], [2.569, 2.52, 2.483], [2.6, 5.018, 3.761], [2.049, 7.999, 4.979], [1.543, 4.768, 0.835], [7.862, 4.458, 4.202], [10.314, 2.645, 7.425], [4.946, 0.181, 4.171], [8.65, 0.342, 2.538], [6.892, 6.572, 8.78], [10.496, 9.09, 1.9], [10.223, 5.573, 6.339], [2.437, 5.494, 6.729], [2.07, 1.779, 10.547], [7.284, 9.711, 7.017], [5.132, 2.089, 2.282], [5.113, 3.505, 5.007], [9.648, 2.325, 10.131], [7.227, 8.991, 10.51], [4.827, 9.065, 8.801], [4.39, 3.072, 10.688], [0.965, 9.651, 10.266], [2.189, 8.516, 7.846], [9.227, 6.885, 0.417], [10.558, 5.904, 3.413], [4.662, 0.878, 7.557], [1.732, 0.586, 8.31], [3.345, 3.166, 8.337], [7.538, 6.688, 6.301], [7.417, 1.196, 4.854], [7.344, 1.272, 8.372], [5.544, 6.149, 4.229], [4.633, 4.717, 1.916], [7.838, 7.614, 2.416], [1.882, 7.313, 0.926], [4.892, 6.32, 6.63], [7.487, 2.465, 1.918], [0.182, 6.76, 8.979], [10.231, 2.598, 3.394], [0.92, 4.285, 9.055], [1.527, 3.001, 5.708]], "Sn": [[0.824, 4.348, 7.034], [3.379, 10.037, 7.67], [4.013, 5.051, 7.871], [3.595, 1.358, 1.061], [3.283, 9.63, 4.446], [6.608, 0.835, 3.022], [8.127, 10.183, 8.963], [9.41, 2.248, 1.463], [3.967, 3.574, 3.466], [7.254, 6.898, 10.667], [1.636, 9.165, 1.378], [8.509, 3.041, 8.574], [1.011, 1.31, 6.592]]}}, "run_times": ["melt and quench on the learned potential PET-MAD-S 1.6 (with VASP's single points, to correct its pressure), 6 runs (96 to 104 atoms): 2,192 to 12,059 s each on 16 vCPUs (AMD EPYC, Intel Xeon).", "r²SCAN+rVV10 relaxation in VASP, 6 runs (96 to 104 atoms): 574 to 2,874 s each on 16 vCPUs (AMD EPYC, Intel Xeon).", "r²SCAN response to a field in VASP, 4 runs (96 to 104 atoms): 972 to 1,629 s each on 16 vCPUs (Intel Xeon).", "r²SCAN+rVV10 force constants in VASP, 4 runs (96 to 104 atoms): 910 to 1,582 s each on 16 vCPUs (AMD EPYC, Intel Xeon).", "r²SCAN+rVV10 elastic constants in VASP, with no result, 2 runs: 1,810 to 4,427 s each on 16 vCPUs (Intel Xeon).", "HSE06 levels in VASP, 4 runs (96 to 104 atoms): 216 to 351 s each on 16 vCPUs (AMD EPYC, Intel Xeon).", "r²SCAN optical spectrum in VASP, 4 runs (96 to 104 atoms): 1,043 to 1,709 s each on 16 vCPUs (AMD EPYC, Intel Xeon).", "r²SCAN+rVV10 elastic constants in VASP, 4 runs (96 to 104 atoms): 1,256 to 1,953 s each on 16 vCPUs (AMD EPYC, Intel Xeon)."]}